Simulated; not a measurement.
{"formula": "Ba3CaSn3", "space_group": "Cmcm", "property": "band gap", "method": {"name": "HSE06, without phonons or spin–orbit coupling, but for the values that name the coupling", "program": "dft", "known_error": "In our tests HSE06 closed several narrow gaps, of up to 0.3 eV, and an optical one of 0.75 eV. A zero can also be false where the real crystal has a lower symmetry."}, "structure": {"cell": {"a": 5.246, "b": 12.536, "c": 16.811}, "sites": [["Ba", "4c", 0, 0.0245, 0.25], ["Ba", "8f", 0, 0.293, 0.1103], ["Ca", "4a", 0, 0, 0], ["Sn", "4c", 0, 0.727, 0.25], ["Sn", "8f", 0, 0.4074, 0.5992]], "relaxed_in": "r²SCAN", "starting_structure": "a calculated one from the Alexandria database"}, "values": {"band_gap_eV": 0.0, "band_gap_with_spin_orbit_eV": 0.0}, "ground_state": {"method": "r²SCAN", "program": "dft", "energy_above_hull_meV_per_atom": 63, "band_gap_eV": 0.0, "band_gap_with_spin_orbit_eV": 0.0, "magnetic_order": "none"}, "notes_on_the_results": {"notes": ["The valence and conduction bands overlap, by at least 0.26 eV.", "When HSE06 is made self-consistent with spin–orbit coupling, any gap is still under 0.05 eV."]}, "run_times": {"this_property": ["HSE06 single point with band energies (14 atoms, 30 k-points, bands at 8 k-points): 37 s on 32 vCPUs (Intel Xeon).", "HSE06+SOC single point with band energies (14 atoms, 30 k-points, bands at 2 k-points): 7.3 min on 16 vCPUs (Intel Xeon).", "Together these used 2.3 vCPU-hours."]}}